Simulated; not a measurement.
{"formula": "In6TeO12", "space_group": "R-3", "property": "phonon spectrum", "method": {"name": "harmonic phonons by finite displacements in r²SCAN", "program": "The DFT code for the forces and phonopy 4.13 for the interpolation, with our own scripts for the force constants and sums", "known_error": "In our tests of r²SCAN on insulators without moments, the highest optical frequency at Γ, without any longitudinal shift, was typically 1.3% from the measured one (91 crystals) and the entropy at 298 K 1.2% (62), with nine in ten within about 6 and 4%, but one soft polar mode was 30% too low."}, "notes": ["The force constants are from frozen waves at 4 distinct wavevectors, on a superlattice that is at least 12 Å across.", "The LO–TO splitting is from Born charges and ε∞ found by perturbation theory with r²SCAN.", "The sums over the modes are given whether or not the crystal survives to each temperature, and leave out anharmonicity and thermal expansion.", "An instability between the calculated wavevectors could be missed, as could a weak one to a uniform strain.", "The Debye temperature is that of a Debye spectrum with the same mean frequency, and can lie far from the usual one, which rests on the sound waves.", "The dispersion's lines are in the reciprocal axes of the conventional cell, and run from Γ up to the wave that doubles the primitive cell. A point with * is interpolated, which is least sure for the lowest branches, and can make a real mode imaginary. At ζ = 0 the longitudinal modes have their shift for that direction.", "Wavevectors q are in the reciprocal axes of the conventional cell. After ≡ comes the shortest equivalent one.", "The values leave out spin–orbit coupling.", "The remaining notes are on the crystal's structure and ground state.", "The gap of an oxide of Zn, Cd, In or tetravalent Sn in r²SCAN is often half the real one."], "structure": {"cell": {"a": 9.479, "c": 9.016}, "sites": [["In", "18f", 0.0361, 0.2507, 0.6447], ["Te", "3a", 0, 0, 0], ["O", "18f", 0.0221, 0.2207, 0.3962], ["O", "18f", 0.0272, 0.1839, 0.8842]], "relaxed_in": "r²SCAN", "starting_structure": "a calculated one from the Materials Project"}, "values": {"has_imaginary_modes": false, "highest_frequency_cm-1": 726, "optical_frequencies_at_gamma_cm-1": [95, 95, 103, 116, 121, 121, 128, 146, 146, 160, 160, 177, 185, 194, 194, 205, 205, 214, 222, 263, 263, 275, 275, 278, 331, 332, 332, 337, 364, 364, 393, 393, 414, 414, 434, 448, 457, 457, 461, 497, 510, 510, 551, 574, 574, 589, 589, 623, 636, 652, 652, 676, 676, 725], "frequencies_at_zone_boundary_cm-1": {"q = (0, 1/2, 1)": [56, 81, 94, 97, 105, 105, 113, 115, 130, 131, 134, 147, 149, 156, 165, 178, 189, 190, 207, 208, 217, 236, 244, 251, 288, 294, 322, 326, 333, 339, 348, 351, 361, 375, 386, 416, 420, 426, 444, 457, 466, 489, 498, 507, 517, 565, 569, 594, 598, 602, 628, 635, 659, 662, 677, 710, 725], "q = (0, 0, 3/2) ≡ (0, 1, 1/2)": [72, 77, 77, 92, 115, 115, 117, 128, 128, 130, 130, 137, 142, 142, 174, 177, 177, 192, 192, 206, 211, 235, 250, 250, 293, 293, 297, 327, 327, 345, 349, 349, 364, 371, 371, 416, 422, 422, 446, 474, 474, 480, 498, 498, 503, 565, 565, 586, 586, 588, 646, 649, 673, 673, 689, 689, 723], "q = (1/2, 0, 1/2)": [74, 77, 78, 86, 97, 100, 110, 113, 120, 132, 138, 147, 154, 162, 163, 185, 185, 197, 198, 217, 223, 244, 246, 256, 281, 298, 315, 326, 328, 336, 343, 363, 367, 393, 399, 410, 413, 433, 435, 455, 471, 493, 497, 516, 527, 555, 567, 585, 614, 614, 618, 631, 645, 669, 672, 707, 725]}, "dispersion_cm-1": {"(ζ, 0, 0)": {"ζ = 0": [0, 0, 0, 95, 95, 103, 116, 121, 126, 128, 146, 146, 160, 177, 182, 185, 194, 205, 205, 214, 214, 222, 263, 263, 275, 277, 278, 331, 332, 332, 337, 365, 369, 393, 414, 414, 434, 448, 449, 457, 457, 461, 497, 510, 549, 551, 574, 589, 589, 608, 623, 636, 652, 676, 676, 699, 725], "ζ = 3/4*": [66, 82, 89, 98, 101, 105, 110, 113, 132, 133, 138, 144, 151, 157, 173, 175, 187, 195, 196, 208, 213, 236, 247, 255, 288, 302, 309, 326, 335, 343, 348, 356, 366, 377, 384, 397, 414, 427, 454, 470, 475, 482, 498, 501, 514, 566, 574, 585, 593, 603, 628, 646, 651, 657, 689, 704, 724], "ζ = 3/2": [56, 81, 94, 97, 105, 105, 113, 115, 130, 131, 134, 147, 149, 156, 165, 178, 189, 190, 207, 208, 217, 236, 244, 251, 288, 294, 322, 326, 333, 339, 348, 351, 361, 375, 386, 416, 420, 426, 444, 457, 466, 489, 498, 507, 517, 565, 569, 594, 598, 602, 628, 635, 659, 662, 677, 710, 725]}, "(ζ, ζ, 0)": {"ζ = 0": [0, 0, 0, 95, 95, 103, 116, 121, 126, 128, 146, 146, 160, 177, 182, 185, 194, 205, 205, 214, 214, 222, 263, 263, 275, 277, 278, 331, 332, 332, 337, 365, 369, 393, 414, 414, 434, 448, 449, 457, 457, 461, 497, 510, 549, 551, 574, 589, 589, 608, 623, 636, 652, 676, 676, 699, 725], "ζ = 1/3*": [52, 70, 86, 99, 102, 106, 112, 115, 128, 132, 140, 143, 148, 159, 169, 176, 189, 194, 205, 213, 217, 237, 247, 252, 288, 289, 310, 327, 335, 336, 349, 356, 361, 380, 396, 403, 420, 437, 451, 455, 460, 486, 493, 512, 526, 561, 569, 592, 597, 607, 622, 640, 654, 665, 677, 707, 725], "ζ = 1/2": [56, 81, 94, 97, 105, 105, 113, 115, 130, 131, 134, 147, 149, 156, 165, 178, 189, 190, 207, 208, 217, 236, 244, 251, 288, 294, 322, 326, 333, 339, 348, 351, 361, 375, 386, 416, 420, 426, 444, 457, 466, 489, 498, 507, 517, 565, 569, 594, 598, 602, 628, 635, 659, 662, 677, 710, 725]}, "(0, 0, ζ)": {"ζ = 0": [0, 0, 0, 95, 95, 106, 116, 121, 121, 128, 146, 146, 160, 160, 177, 194, 194, 196, 205, 205, 218, 222, 263, 263, 275, 275, 288, 332, 332, 337, 365, 365, 393, 393, 412, 414, 414, 443, 457, 457, 461, 492, 497, 510, 510, 574, 574, 575, 589, 589, 623, 652, 652, 676, 676, 687, 725], "ζ = 3/4*": [79, 81, 81, 97, 97, 100, 109, 109, 134, 135, 135, 153, 160, 160, 165, 176, 187, 187, 199, 217, 217, 237, 250, 250, 307, 307, 307, 324, 324, 351, 351, 354, 379, 383, 383, 395, 412, 412, 467, 467, 477, 494, 499, 499, 509, 569, 569, 578, 608, 608, 632, 633, 633, 662, 696, 696, 724], "ζ = 3/2": [72, 77, 77, 92, 115, 115, 117, 128, 128, 130, 130, 137, 142, 142, 174, 177, 177, 192, 192, 206, 211, 235, 250, 250, 293, 293, 297, 327, 327, 345, 349, 349, 364, 371, 371, 416, 422, 422, 446, 474, 474, 480, 498, 498, 503, 565, 565, 586, 586, 588, 646, 649, 673, 673, 689, 689, 723]}}, "density_of_states": {"bin_width_cm-1": 40, "percent_of_modes": [0, 3, 11, 10, 8, 6, 4, 5, 9, 5, 6, 5, 6, 1, 6, 5, 5, 3, 2]}, "mean_frequency_cm-1": 345, "mean_frequency_by_element_cm-1": {"In": 167, "Te": 257, "O": 442}, "debye_temperature_of_the_mean_frequency_K": 662, "widest_gap_cm-1": 13, "branch_groups": [{"branches": 24, "range_cm-1": [0, 263], "kinetic_energy_percent": {"In": 70, "O": 23}}, {"branches": 32, "range_cm-1": [275, 710], "kinetic_energy_percent": {"O": 92}}, {"branches": 1, "range_cm-1": [723, 726], "kinetic_energy_percent": {"O": 99}}], "zero_point_energy_meV_per_atom": 64.2, "vibrational_free_energy_meV_per_atom": {"50 K": 64, "100 K": 62, "200 K": 53, "298 K": 35, "600 K": -54, "1000 K": -229}, "vibrational_entropy_J_per_K_mol_atoms": {"50 K": 1.4, "100 K": 5.3, "200 K": 13.4, "298 K": 20.4, "600 K": 35.5, "1000 K": 47.7}, "isochoric_heat_capacity_J_per_K_mol_atoms": {"50 K": 3.3, "100 K": 8.3, "200 K": 15.5, "298 K": 19.3, "600 K": 23.2, "1000 K": 24.3}, "isochoric_specific_heat_at_298_K_J_per_g_K": 0.364, "mean_on_site_force_constant_N_per_m": {"In": 253, "Te": 694, "O": 209}, "rms_displacement_along_one_axis_at_298_K_Å": {"In": 0.069, "Te": 0.054, "O": 0.081}, "rms_displacement_along_one_axis_at_0_K_Å": {"In": 0.034, "Te": 0.027, "O": 0.055}, "rms_displacement_by_axis_at_298_K_Å": {"In": {"c": 0.067, "perpendicular to c": 0.07}, "Te": {"c": 0.055, "perpendicular to c": 0.053}, "O": {"c": 0.077, "perpendicular to c": 0.084}}}, "ground_state": {"method": "r²SCAN", "program": "dft", "energy_above_hull_meV_per_atom": 4, "magnetic_order": "none"}, "notes_on_the_results": {"notes": ["The optical frequencies at Γ are without the shift of the longitudinal modes, which takes none above the highest.", "The zone's boundary is listed only where a wave doubles the cell. The softest mode there has 79% of its kinetic energy on In and 21% on O, and moves the atoms mostly perpendicular to c. O moves furthest."]}, "run_times": {"this_property": ["r²SCAN single point (19 atoms, 128 k-points): 16 s on 4 vCPUs (AMD EPYC).", "r²SCAN single point, 91 runs: from 12 s (19 atoms, 128 k-points) to 42 s (38 atoms, 64 k-points) on 16 vCPUs (AMD EPYC), summing to 46 min.", "r²SCAN DFPT permittivity and Born charges with their ground state (19 atoms, 81 k-points, further k-points of its own for the field's response): 46 s on 16 vCPUs (AMD EPYC).", "phonopy, phonon spectrum and thermal properties from given force constants (19 atoms): 9 s on 4 vCPUs (Intel Xeon).", "phonopy, phonon density of states from given force constants (19 atoms): 3 s on 4 vCPUs (Intel Xeon).", "phonopy, phonon dispersion from given force constants (19 atoms): 1 s on 4 vCPUs (Intel Xeon).", "Together these used 12 vCPU-hours."]}}